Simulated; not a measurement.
{"formula": "SrAgP3O9", "space_group": "P-1", "property": "relaxed structure and formation energy", "method": {"name": "r²SCAN", "program": "dft", "known_error": "On oxides and halides in our tests, it missed measured formation enthalpies by 0.07 eV per atom and volumes by 1% on average. Its competing phases and elements may have used any of our builds. Put on one zero, their energies agreed within 0.13 meV per atom in nine of ten, but about one magnetic run in fifty ended in another state."}, "notes": ["A learned potential took the relaxation's first steps, and DFT finished it. No distortion of lower symmetry was looked for, except any that an order of spins or orbitals brings, so the crystal may be unstable against one.", "The hull is built from a list of measured and predicted phases of these elements, in the same method. Most of those were relaxed by a learned potential and then loosely by DFT, which in a few left the potential's cell as it was.", "In our tests the cohesive energies of 22 transition metals missed by 0.4 eV per atom on average, and a compound carries its elements' errors in proportion.", "A label such as P1 counts that element's sites, in the structure's order.", "Our list of phases has no other structure of this formula, so none was compared.", "r²SCAN puts Cu's and Ag's filled d levels too high, so such a compound's gap is typically 0.8 to 1.5 eV too narrow, and can close."], "structure": {"cell": {"a": 6.804, "b": 7.193, "c": 7.871, "alpha": 83.58, "beta": 81.33, "gamma": 83.99}, "sites": [["Ag", "2i", 0.0184, 0.1031, 0.1543], ["Sr", "2i", 0.4957, 0.7674, 0.8592], ["P", "2i", 0.1078, 0.6128, 0.2259], ["P", "2i", 0.3072, 0.8277, 0.4425], ["P", "2i", 0.3311, 0.2884, 0.7747], ["O", "2i", 0.1263, 0.3531, 0.7058], ["O", "2i", 0.1634, 0.7543, 0.076], ["O", "2i", 0.1611, 0.41, 0.2086], ["O", "2i", 0.1915, 0.6635, 0.3938], ["O", "2i", 0.2652, 0.8333, 0.6329], ["O", "2i", 0.2771, 0.0025, 0.325], ["O", "2i", 0.3214, 0.1093, 0.8932], ["O", "2i", 0.4118, 0.4413, 0.849], ["O", "2i", 0.4612, 0.2531, 0.5921]], "relaxed_in": "r²SCAN", "before_relaxation": {"source": "a guess, made by putting other elements into another crystal's structure, and relaxing or resizing it with learned potentials", "space_group": "P-1", "cell": {"a": 6.858, "b": 7.234, "c": 7.88, "alpha": 83.76, "beta": 81.09, "gamma": 82.92}, "sites": [["Ag", "2i", 0.0225, 0.1212, 0.1607], ["Sr", "2i", 0.4932, 0.7666, 0.858], ["P", "2i", 0.1086, 0.6216, 0.2233], ["P", "2i", 0.3079, 0.8333, 0.4403], ["P", "2i", 0.3305, 0.287, 0.7781], ["O", "2i", 0.1247, 0.3457, 0.7095], ["O", "2i", 0.1612, 0.7616, 0.0733], ["O", "2i", 0.1668, 0.4191, 0.2077], ["O", "2i", 0.1908, 0.6735, 0.3908], ["O", "2i", 0.2667, 0.8378, 0.6307], ["O", "2i", 0.2778, 0.0082, 0.3245], ["O", "2i", 0.3271, 0.1106, 0.8982], ["O", "2i", 0.4052, 0.4433, 0.849], ["O", "2i", 0.4615, 0.25, 0.5957]]}}, "values": {"formation_energy_eV_per_atom": -2.375, "energy_above_hull_meV_per_atom": 0, "cohesive_energy_eV_per_atom": 5.26, "band_gap_eV": 3.67, "gap_is_direct": false, "least_direct_gap_eV": 3.77, "density_g_per_cm3": 3.81, "volume_Å3_per_atom": 13.46, "magnetic_order": "none", "dimensions_of_bonding": 3, "is_polar": false, "nearest_neighbours_Å": {"P–O": 1.48, "Ag–O": 2.38, "Sr–O": 2.48}, "neighbours": {"Ag": "7 O at 2.38 to 2.99 Å and 1 Ag at 3.04 Å [1 more O at 3.53 Å]", "Sr": "8 O at 2.48 to 2.74 Å", "P1, P2 and P3": "4 O at 1.48 to 1.62 Å", "O1, O4 and O9": "2 P at 1.58 to 1.62 Å (127 to 141° apart)", "O2": "1 P at 1.50 Å, 2 Ag at 2.42 and 2.70 Å and 1 Sr at 2.62 Å", "O3, O5 and O6": "1 P at 1.48 to 1.49 Å, 1 Sr at 2.52 to 2.56 Å and 1 Ag at 2.38 to 2.60 Å", "O7": "1 P at 1.51 Å, 2 Sr at 2.64 and 2.74 Å and 2 Ag at 2.68 and 2.99 Å", "O8": "1 P at 1.49 Å and 2 Sr at 2.48 and 2.72 Å"}, "shortest_distances_of_other_pairs_Å": {"Ag–Sr": 3.51}, "lowest_mixture_of_other_formulas": [{"formula": "SrAg2P4O12", "space_group": "P4/nbm", "share_of_atoms": 0.679, "formation_energy_eV_per_atom": -2.199, "structure_is_by_analogy": true}, {"formula": "SrP2O6", "space_group": "P2_1/c", "share_of_atoms": 0.321, "formation_energy_eV_per_atom": -2.736, "structure_is_from": "the Materials Project"}], "energy_above_that_mixture_meV_per_atom": -3}, "notes_on_the_results": {"notes": ["Through its 7 O, Ag shares faces with 1 Ag and 2 Sr, an edge with 1 Sr, and corners with 1 Sr and 7 P. Through its 8 O, Sr shares faces with 2 Ag, edges with 1 Ag, 2 Sr and 1 P, and corners with 1 Ag and 6 P. Through its 4 O, P1 shares corners with 3 Ag, 2 Sr and 2 P (P–O–P 137 to 141°). Through its 4 O, P2 shares corners with 2 Ag, 2 Sr and 2 P (P–O–P 127 to 137°). Through its 4 O, P3 shares an edge with 1 Sr, and corners with 2 Ag, 2 Sr and 2 P (P–O–P 127 to 141°).", "The formation energy is relative to fcc Ag, fcc Sr (ferromagnetic in r²SCAN, unlike the real metal; the moments lower that metal by about 8 meV per Sr atom), black P (measured enthalpies usually start from red P or else from white P, which lies higher) and O₂ molecules.", "No moments survive from a start with parallel spins.", "The band gap is indirect, from the zone-boundary point k = (0, 0.5, 0.5) to Γ. The least direct gap lies at Γ. Here k is in the reciprocal axes of the conventional cell."]}, "run_times": {"relaxation_and_ground_state": ["The learned potential PET-MAD, first guess at the structure, which DFT may not use (28 atoms): 29 s on 4 vCPUs (AMD EPYC).", "r²SCAN single point, 2 runs (28 atoms): 12 s (30 k-points, spin-polarised) and 18 s (112 k-points) on 16 vCPUs (AMD EPYC).", "r²SCAN relaxation (28 atoms, 30 k-points, 7 steps): 21 s on 16 vCPUs (AMD EPYC).", "r²SCAN single point with band energies, 3 runs (28 atoms, 30 k-points): from 9 s (bands at 15 k-points) to 22 s (bands at 104 k-points) on 16 vCPUs (AMD EPYC), summing to 42 s.", "Together these used 27 vCPU-minutes."]}}